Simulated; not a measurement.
{"fragment": "Ru(CH3C(CH2)C(CH2)CH2)", "formula": "RuC6H9", "face": "Ru(10-15)", "about": "Part of a network of reactions for the thermal atomic layer deposition of Ru on itself. The slab was cut from the crystal at rev-vdW-DF2's lattice (a = 2.711, c = 4.276 Å), and is 7.2 Å thick, with its lowest 50% of atoms held. It has narrow (0001) terraces, between steps of both close-packed sorts. In rev-vdW-DF2's tests of this slab with Cl, CO and an adatom, a finer k-mesh than the energies' moved an energy of adsorption by up to 0.01 eV (0.6%), a wider cell (where the site was the same) by 0.01 eV (0.6%), and more held layers by 0.13 eV (7.0%), where the percentages are of those energies' mean size.", "method": "Plane-wave PAW DFT. rev-vdW-DF2 made the structures and vibrations, from starts that learned potentials proposed, and r²SCAN+rVV10, optB88-vdW and RPBE are single points on those structures. optB88-vdW is close kin to rev-vdW-DF2, so their agreement shows little, and RPBE has no dispersion, so it binds large fragments too weakly. A star marks what is adsorbed. Each fragment is alone in its cell on a clean face, where a film that grows is crowded and rough. Energies are electronic, with no zero-point energy unless they say so. The slab is Ru80, with its lowest 40 atoms held, in a cell of 1.35 nm² by 25 Å, with a dipole correction. Its k-mesh is 2×2 shifted for structures and 3×3 for energies, which are extrapolated from a Gaussian smearing of 0.2 eV. Each energy had a search for lower electronic states. rev-vdW-DF2's also tested for a magnet, and the other methods have spin only where it found one. Free molecules and solids were relaxed in rev-vdW-DF2 too, in cells and meshes of their own, and each method has one cutoff for them and the slab. Atoms count as bonded within 1.22 times the sum of their covalent radii plus 0.1 Å, and hollows of different stacking aren't told apart. Wavenumbers are with the slab held still, so by the reduced mass the stretch of a bond to one of its atoms is too low, by up to about half where that atom is much the lighter.", "search": "The learned potential PET-MAD relaxed 112 starts, which were made by docking it at random sites. It then tried 96 changes to the lowest. Another learned potential relaxed 144 more starts. DFT relaxed 5 of the proposed structures.", "known_errors": ["Against 9 binding energies of H, O and small molecules on Ru, Rh and Ir, derived from measurements, the mean absolute error was 0.33 eV (29% of the mean size) in rev-vdW-DF2, 0.49 (43%) in r²SCAN+rVV10, 0.33 (29%) in optB88-vdW and 0.29 (25%) in RPBE. In rev-vdW-DF2, all of them were too strong. RPBE's error is mostly that of NH₃ and two alkanes, which it binds too weakly or not at all. In rev-vdW-DF2, 7 differences between them of over 0.2 eV (0.61 on average) were 25% off, and 100% had the right sign. So rev-vdW-DF2 missed our pass mark (0.2 eV and 25%, with differences under 50% off and 85% right in sign). Trends between faces are barely tested. No measured case had a halogen, a precursor or a large ligand, or was on Mo or a compound.", "In all 26 whole reactions that were checked against tabulated enthalpies (of metal halides, carbonyls and RuO₄), all four methods put the way from the gaseous precursor to the film too far uphill, by a mean 1.6 to 1.9 eV a molecule (47% to 57% of the mean size). Their spread doesn't show this error, and how it's shared among the steps is unknown.", "A random 75 early fragments were searched again, about three times as hard and from another seed. In rev-vdW-DF2 that found a state over 0.1 eV lower (3% of a mean formation energy) in 6 of them, by at most 0.8 eV. The larger ones among them had had about 50 to 65 starts on PET-MAD, where later ones have 112."], "first_starts_that_became_something_else_on_PET-MAD": {"Ru(CH2CCH2)(CH3CCH2)*": 7, "Ru* + CH3C(CH2)C(CH2)CH2*": 1, "Ru(CH3C(CH)C(CH2)CH2)* + H*": 1, "RuH(CH3C(CH)C(CH2)CH2)*": 1}, "formation_energy_eV": {"reaction": "Ru(solid) + 6 CH4(g) → Ru(CH3C(CH2)C(CH2)CH2)* + 7.5 H2(g)", "rev-vdW-DF2": 3.29, "r²SCAN+rVV10": 3.6, "optB88-vdW": 3.31, "RPBE": 5.53, "range": "2.24 eV, 57% of their mean size (0.31 eV without RPBE)", "signs": "agree"}, "in_rev-vdW-DF2": {"bonded": "Ru to 5 Ru; C to 1 Ru (×2); C to 2 Ru", "bonds_to_the_slab_Å": {"Ru1–Ru(s)": [2.49, 2.49, 2.5, 2.7, 2.73], "C6–Ru(s)": [2.17], "C9–Ru(s)": [2.14], "C10–Ru(s)": [2.24, 2.4]}, "own_bonds_Å": {"Ru1–C2": 2.09, "C2–C5": 1.45, "C5–C6": 1.45, "C5–C9": 1.47, "C9–C10": 1.46, "C9–C13": 1.51}, "bader_charge_e": -0.38, "bader_charges_e": {"Ru1": 0.15, "C2": -0.19, "C5": -0.06, "C6": -0.16, "C9": -0.09, "C10": -0.23, "C13": 0.03}, "work_function_eV": {"clean": 4.87, "with_it": 4.36}, "d_band_centre_of_the_bonded_atoms_when_clean_eV": -1.43, "largest_move_of_a_slab_atom_Å": 0.1, "wavenumbers_cm-1": "80 95 106 162 166 183 197 221 318 326 365 410 430 442 475 504 609 626 660 682 708 858 882 903 926 967 981 990 1007 1160 1208 1280 1327 1355 1376 1404 1408 1425 1436 2790 2898 2962 2964 2984 2991 3037 3063 3084", "poses_and_their_eV_above_it_on_the_structures_mesh": [["Ru to 5 Ru; C to 1 Ru (×2); C to 2 Ru", 0.0], ["Ru to 5 Ru; C to 1 Ru (×3)", 0.16], ["Ru to 5 Ru; C to 1 Ru (×3)", 0.33], ["Ru to 5 Ru; C to 1 Ru (×2); C to 2 Ru", 0.34], ["Ru to 5 Ru; C to 1 Ru (×2)", 0.41]], "structure_Å": "Ru1 0.00 0.00 0.53; C2 0.69 0.15 2.50; H3 0.18 1.00 2.96; H4 0.44 -0.82 2.96; C5 2.09 0.31 2.17; C6 2.91 -0.89 2.02; H7 3.99 -0.78 2.15; H8 2.51 -1.78 2.53; C9 2.69 1.64 1.99; C10 1.83 2.80 1.79; H11 0.78 2.77 2.09; H12 2.33 3.77 2.05; C13 4.14 1.87 2.36; H14 4.82 1.11 1.93; H15 4.48 2.85 1.99; H16 4.26 1.84 3.46; Ru(s) 0.22 -1.42 -1.51; Ru(s) -0.09 1.42 -1.52; Ru(s) -2.17 -0.25 -0.66; Ru(s) 2.40 -1.09 -0.08; Ru(s) 2.13 1.60 -0.08; Ru(s) 1.92 4.29 -0.10"}, "run_times": ["a search for a fragment's poses with the learned potential PET-MAD (96 atoms): 1,020 s on 16 vCPUs (Intel Xeon).", "relaxations with a learned potential, and not DFT (96 atoms): 22 s on one shared H100.", "rev-vdW-DF2 relaxation of a slab, 6 runs (80 to 96 atoms): 45 to 653 s each on 16 vCPUs (AMD EPYC, Intel Xeon).", "rev-vdW-DF2 single point on a slab, with a search for lower electronic states, 3 runs (80 to 96 atoms): 31 to 816 s each on 16 vCPUs (AMD EPYC, Intel Xeon).", "r²SCAN+rVV10 single point on a slab, with a search for lower electronic states, 2 runs (80 to 96 atoms): 170 to 784 s each on 16 vCPUs (AMD EPYC, Intel Xeon).", "optB88-vdW single point on a slab, with a search for lower electronic states, 2 runs (80 to 96 atoms): 45 to 85 s each on 16 vCPUs (AMD EPYC).", "RPBE single point on a slab, with a search for lower electronic states, 2 runs (80 to 96 atoms): 39 to 54 s each on 16 vCPUs (AMD EPYC).", "rev-vdW-DF2 force constants of an adsorbate by finite differences in the DFT code, 3 runs (96 atoms): 745 to 1,402 s each on 16 vCPUs (AMD EPYC, Intel Xeon)."]}